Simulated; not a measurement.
{"formula": "CsZnUS3", "space_group": "Cmcm", "property": "refractive index and optical absorption", "method": {"name": "r²SCAN+rVV10 by independent particles, moved to HSE06's gap, without excitons, local fields, phonons or spin–orbit coupling", "program": "dft"}, "notes": ["Coordinates of k are in the reciprocal axes of the conventional cell.", "The remaining notes are on the crystal's structure and ground state.", "A partly filled 5f shell has several states in r²SCAN, and a calculation can end in one that is up to 0.1 eV per atom above the lowest, with another gap and another ranking of the magnetic orders.", "The ground state's moments on uranium are the spins alone, without the orbital moments that spin–orbit coupling brings. The real moments on uranium, and their order, may be quite different, or they may vanish.", "r²SCAN puts the filled 5f levels of uranium too high and the empty ones too low, so the real gap may be much wider than r²SCAN's.", "r²SCAN+rVV10 can choose the wrong magnetic order, or give one to a crystal that really has none."], "caution": "Some of these results are doubtful; see the notes after them.", "structure": {"cell": {"a": 4.08, "b": 15.193, "c": 10.864}, "sites": [["Cs", "4c", 0, 0.262, 0.25], ["Zn", "4c", 0, 0.5416, 0.25], ["U", "4a", 0, 0, 0], ["S", "4c", 0, 0.9509, 0.25], ["S", "8f", 0, 0.3813, 0.5676]], "relaxed_in": "r²SCAN+rVV10", "starting_structure": "a calculated one from the Open Quantum Materials Database"}, "values": {"refractive_index_at_589_nm": null, "onset_of_direct_absorption_at_1_per_μm_eV": null}, "ground_state": {"method": "r²SCAN+rVV10", "program": "dft", "energy_above_hull_meV_per_atom": 24, "magnetic_order": "ferromagnetic", "kind_of_order_is_decided_in_this_method": false}, "notes_on_the_results": {"notes": ["The unshifted direct gap is under 0.15 eV. The dipoles grow as one over that gap, and a shift doesn't shrink them, so the absorption near the edge can be far too high. So none of the figures in these notes is given as a value.", "Optical spectrum by independent particles, in the DFT code with r²SCAN+rVV10, without excitons, local fields, phonons or spin–orbit coupling. Every transition is moved up by 0.90 eV, which makes the least direct gap 0.96 eV, as in HSE06. That is also its band gap.", "The transition across r²SCAN+rVV10's least direct gap, at the zone-boundary point k = (0, 1, 0), is weak: its Kane energy 2|p|²/m is 0.41 eV, as a mean over polarisations (1.2 along a, 0.00 along b and 0.00 along c). No transition at that point up to 3.0 eV higher has a mean Kane energy of 1 eV. But absorption is strong just above that gap, from transitions at other k-points, so this one doesn't describe the edge, which is given no Kane energy.", "Averaged over polarisations, absorption reaches 1 per μm (10⁴ cm⁻¹) at 0.96 eV, which is at the band gap of 0.96 eV, and 10 per μm at 0.97 eV. At 589 nm (2.10 eV) it is 17 per μm.", "Some polarisation reaches 1 per μm at 0.96 eV, and at 1.41 eV all of them do, a spread of 0.45 eV. By axis, it is first reached at 0.96 eV along a, 1.41 eV along b and 1.19 eV along c.", "Up to 8 eV, the mean ε₂, smoothed by 0.1 eV, has peaks of 7.1 at 1.1 eV, 4.1 at 2.0 eV and 7.0 at 6.2 eV.", "With the ions held, the mean permittivity is 7.17 in the static limit, for a long-wave index of 2.68 and a birefringence of 1.141. At 589 nm the mean refractive index is 1.64 (1.08 along a, 2.25 along b and 1.71 along c), with a birefringence of 1.177. That photon's energy lies above the direct gap, so the index there is the real part of a complex one, and can change fast with the wavelength. The mean index doesn't rise from 656 nm to 486, where it is 2.49 and 1.97, so it has no Abbe number.", "Sunlight (AM1.5G) offers 50.4 mA/cm² above the band gap of 0.96 eV, of which a film 500 nm thick on a mirror, with no reflection at its front, absorbs 50.3. With only the radiative loss of a perfect absorber with that gap, the film's efficiency would be 31.1%.", "The shift exceeds the gap that it corrects, so the strength of the absorption near the edge is uncertain. In a magnet one shift for all transitions is crude, and those within an ion's own shell, which colour many such crystals, are missing. With uranium, spin–orbit coupling could lower the edge by anything from almost nothing to about 1.2 eV, and no value from this spectrum is corrected for that. If p, d or f levels of uranium form a band edge, spin–orbit coupling mixes them, which can brighten a weak or forbidden transition, though not one that parity forbids, and can shrink the spread between polarisations. r²SCAN+rVV10 misplaces the f levels of uranium, so the transitions from or to them are unreliable.", "The remaining notes are on the crystal's structure and ground state.", "The magnetic order is undecided, since the lowest states are too close to rank with confidence."], "on_the_method": {"known_error": "Our tests don't cover a spectrum that fails its checks."}}, "run_times": {"this_property": ["HSE06 single point with band energies, with its SCF unconverged, 2 runs (12 atoms, 24 k-points, bands at 4 k-points, spin-polarised): 79 s to 1.8 min each on 16 vCPUs (Intel Xeon).", "HSE06 single point with band energies, 3 runs (12 atoms, 24 k-points, bands at 4 k-points, spin-polarised): 9.9 to 16 min each on 16 vCPUs (Intel Xeon), summing to 40 min.", "PBEsol+U single point, 2 runs (12 atoms, 10 k-points, spin-polarised): 21 to 83 s each on 4 vCPUs (Intel Xeon).", "PBEsol+U search for the lowest filling of the orbitals (12 atoms, 10 k-points, spin-polarised, light settings): 48 s on 4 vCPUs (Intel Xeon).", "r²SCAN+rVV10 single point with independent-particle optics (12 atoms, 320 k-points, 85 empty bands, k·p interpolation between the k-points, spin-polarised): 45 min on 32 vCPUs (Intel Xeon).", "r²SCAN+rVV10 single point with independent-particle optics (12 atoms, 320 k-points, 1 k-point for the optics, 40 empty bands, spin-polarised): 10 min on 16 vCPUs (Intel Xeon).", "Together these used 38 vCPU-hours."]}}